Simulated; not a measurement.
{"formula": "(VO)2P2O7", "space_group": "Pbcn", "property": "lattice thermal conductivity", "of": {"temperature_K": 300}, "method": {"name": "the phonons' Boltzmann equation with three-phonon, four-phonon and isotope scattering but none by spins, and wave-like tunnelling between branches, on forces from r²SCAN+U", "program": "The DFT code, phono3py 4.13 and FourPhonon 1.3, with our own scripts for the force constants", "known_error": "In our test of r²SCAN near 300 K on 44 crystals that are bonded in three dimensions, it lay typically 13% above single crystals' measured values and 50% above polycrystals', and one in ten was off by a factor of 2. None of those was a metal or a magnet, or held hydrogen."}, "notes": ["The conductivity is a mean over directions, for the perfect lattice as it is at 0 K, whether or not that survives to this temperature.", "The force constants were fitted to the forces in 36 randomly displaced supercells, with Born charges found by perturbation theory with PBEsol+U, on the crystal as relaxed in that, with a U of 2.4 eV on V.", "The forces are those of the antiferromagnetic state that was calculated, at 0 K. Heat that the spins carry is left out, and so is their scattering of phonons. That scattering would lower the lattice's part, above all where the spins are disordered. In our test at 300 K, MnF₂, MnO and MnTe, and NiO and Fe₂O₃ with a U, came out at 0.7 to 1.4 times their measured conductivities, but Cr₂O₃ at 3.4 times.", "The strongest bonds set the cubic forces' share, which says little of a loosely held atom.", "The carriers' medians are weighted by the heat that each mode carries, and that of the free path needn't be the product of the other two. These medians follow whichever modes still carry the heat, so more scattering can raise them.", "Branches are counted from the lowest at each wavevector.", "The phonons' mesh has 75 wavevectors, and a listed mode's share of the heat is that of all its equivalent wavevectors together. The modes nearest Γ also stand for the longer waves that the mesh misses, so their shares, and those of the lowest frequencies, depend on the mesh.", "Tunnelling between branches is in the conductivity, and is left out of the shares of the heat and of the medians.", "An element's sites are numbered in the order in which the structure lists them.", "The heat capacity and the diffusivity too are the vibrations' alone.", "Wavevectors q are in the reciprocal axes of the conventional cell.", "The remaining notes are on the crystal's structure and ground state.", "The measured crystal that matches it was made under high pressure, and may be only metastable at normal pressure.", "r²SCAN+U can choose the wrong magnetic order, or give one to a crystal that really has none.", "A U can give moments to a compound with one d electron that really has none, as it does the metal SrVO₃, and VO₂, whose ions really pair."], "structure": {"cell": {"a": 8.396, "b": 9.525, "c": 7.448}, "sites": [["V", "8d", 0.1905, 0.0036, 0.0352], ["P", "8d", -0.0023, 0.2993, 0.543], ["O", "4c", 0, 0.6625, 0.25], ["O", "8d", 0.0001, 0.1368, 0.5282], ["O", "8d", 0.1554, 0.3524, 0.0358], ["O", "8d", 0.1446, 0.3641, 0.4626], ["O", "8d", 0.1808, 0.0316, 0.2489]], "relaxed_in": "r²SCAN+U (U = 1 eV on V)", "starting_structure": "a measured one from the Crystallography Open Database"}, "values": {"conductivity_W_per_m_K": 7.1, "conductivity_by_axis_W_per_m_K": {"a": 7.3, "b": 8.0, "c": 6.0}, "isotopically_pure_conductivity_W_per_m_K": 7.2, "conductivity_in_100_nm_grains_W_per_m_K": 4.4, "conductivity_by_axis_within_one_100_nm_grain_W_per_m_K": {"a": 4.8, "b": 4.5, "c": 3.8}, "frequency_below_which_heat_is_carried_in_100_nm_grains_cm-1": {"50%": 82, "90%": 269}, "percent_of_heat_by_the_lowest_three_branches_in_100_nm_grains": 63, "lattice_thermal_diffusivity_mm2_per_s": 3.1, "isochoric_heat_capacity_MJ_per_m3_K": 2.33, "heat_carriers": {"median_free_path_nm": 60, "median_speed_km_per_s": 3.7, "median_lifetime_ps": 13, "percent_of_heat_capacity_that_carries_half_the_heat": 0.53}, "frequency_below_which_heat_is_carried_cm-1": {"50%": 65, "90%": 201}, "percent_of_heat_by_frequency_cm-1": {"0 to 50": 22, "50 to 100": 57, "100 to 150": 6, "150 to 200": 4, "200 to 250": 4, "250 to 300": 1, "300 to 350": 1, "over 350": 4}, "percent_of_heat_by_branch": {"1": 36, "2": 26, "3": 16, "4": 2, "5": 1, "6": 1, "7 to 156": 19}, "modes_that_carry_the_most_heat": [{"branch": 1, "at": "q = (1/5, 1/3, 1/5)", "equivalent_wavevectors": 8, "frequency_cm-1": 65, "speed_km_per_s": 4.1, "lifetime_ps": 22, "percent_of_heat": 6.3}, {"branch": 1, "at": "q = (0, 1/3, 0)", "equivalent_wavevectors": 2, "frequency_cm-1": 44, "speed_km_per_s": 3.7, "lifetime_ps": 64, "percent_of_heat": 6.2}, {"branch": 2, "at": "q = (1/5, 1/3, 0)", "equivalent_wavevectors": 4, "frequency_cm-1": 56, "speed_km_per_s": 4.3, "lifetime_ps": 25, "percent_of_heat": 4.9}, {"branch": 1, "at": "q = (1/5, 1/3, 0)", "equivalent_wavevectors": 4, "frequency_cm-1": 52, "speed_km_per_s": 3.6, "lifetime_ps": 36, "percent_of_heat": 4.8}, {"branch": 1, "at": "q = (0, 0, 1/5)", "equivalent_wavevectors": 2, "frequency_cm-1": 32, "speed_km_per_s": 3.4, "lifetime_ps": 84, "percent_of_heat": 4.5}, {"branch": 2, "at": "q = (0, 0, 1/5)", "equivalent_wavevectors": 2, "frequency_cm-1": 34, "speed_km_per_s": 3.5, "lifetime_ps": 75, "percent_of_heat": 4.5}, {"branch": 3, "at": "q = (1/5, 0, 1/5)", "equivalent_wavevectors": 4, "frequency_cm-1": 76, "speed_km_per_s": 6.2, "lifetime_ps": 14, "percent_of_heat": 4.4}, {"branch": 1, "at": "q = (1/5, 0, 0)", "equivalent_wavevectors": 2, "frequency_cm-1": 29, "speed_km_per_s": 3.7, "lifetime_ps": 73, "percent_of_heat": 3.9}], "heat_capacity_weighted_anharmonic_linewidth_percent_of_frequency": 1.7, "cubic_forces_at_classical_thermal_displacements_percent_of_harmonic": 13, "four_phonon_percent_of_heat_carrying_phonons_scattering": 9, "tunnelling_percent_of_conductivity": 8}, "ground_state": {"method": "r²SCAN+U", "program": "dft", "energy_above_hull_meV_per_atom": 7, "magnetic_order": "antiferromagnetic"}, "notes_on_the_results": {"notes": ["The conductivity would be 11% higher without four-phonon scattering, and unchanged in the relaxation-time approximation.", "Our own correction for the longest sound waves, which phono3py's mesh samples poorly, gives 21% of the conductivity.", "The grains' walls are taken to scatter every phonon. The conductivity in grains includes 0.60 W/(m K) of tunnelling, which was calculated again with the walls' scattering added to the modes' widths. The values by axis within one grain include tunnelling.", "Tunnelling isn't calculated again for the mean values without four-phonon scattering and with one isotope of each element, but is held at 0.60 W/(m K).", "By the fitted force constants, the lowest optical mode at Γ is 85 cm⁻¹, with 88% of its kinetic energy on O (44% on O4 and 38% on O3) and 11% on P; and the lowest mode of the waves that double the cell, at q = (0, 1/2, 0), is 65 cm⁻¹, moving the atoms mostly along c, with 46% of its kinetic energy on O (13% on O3 and 11% on O5), 34% on V and 19% on P. A mode can be low because its atoms are heavy, so these shares needn't show which atom is held most loosely.", "A separate calculation of its harmonic spectrum, by frozen waves, found no imaginary mode at its own wavevectors."]}, "run_times": {"this_property": ["Drawing of randomly displaced supercells: 4 s on 4 vCPUs (Intel Xeon).", "r²SCAN+U single point, 40 runs (spin-polarised): from 38 s (156 atoms, 2 k-points) to 3.2 min (260 atoms, 4 k-points) on 16 vCPUs (AMD EPYC), summing to 61 min.", "PBEsol+U single point, 3 runs (52 atoms, spin-polarised): from 15 s (3×3×3 k-mesh) to 45 s (72 k-points) on 16 vCPUs (AMD EPYC), summing to 85 s.", "PBEsol+U search for the lowest filling of the orbitals (52 atoms, 4 k-points, spin-polarised, light settings): 33 s on 4 vCPUs (AMD EPYC).", "PBEsol+U relaxation (52 atoms, 3×3×3 k-mesh, spin-polarised, 6 steps): 40 s on 16 vCPUs (AMD EPYC).", "PBEsol+U single point with band energies, 2 runs (52 atoms, 72 k-points, spin-polarised): 68 s (bands at 38 k-points) and 90 s (bands at 44 k-points) on 16 vCPUs (AMD EPYC).", "PBEsol+U DFPT permittivity and Born charges with their ground state (52 atoms, 36 k-points, further k-points of its own for the field's response, spin-polarised): 2.5 min on 16 vCPUs (AMD EPYC).", "phono3py and FourPhonon, phonon Boltzmann transport with three-phonon scattering and randomly sampled four-phonon processes, after a fit of force constants to given forces (52 atoms, 75 three-phonon q-points): 12 min on 16 vCPUs (AMD EPYC).", "Together these used 21 vCPU-hours."]}}